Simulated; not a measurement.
{"formula": "C4H18N2O9P2Zn", "space_group": "P-1", "property": "electric field gradients and quadrupole couplings", "method": {"name": "r²SCAN+rVV10", "program": "dft", "known_error": "In our tests on 74 crystals, 83 quadrupole couplings of various elements lay typically 10% from the measured ones, and within 25% four times in five, though small ones can be far off."}, "notes": ["The gradients are for atoms at rest. Vzz is the tensor's principal value of largest size. A coupling is the size of eQVzz/h, for the isotope's tabulated quadrupole moment Q (Stone, IAEA, INDC(NDS)-0833, 2021). A site's number counts its element's sites in the structure's order.", "Our tests had no ²H, and no ¹⁴N in a molecule. Where water or a CH₃, NH₃ or NH₄ group turns, a measured coupling is an average, and can be far smaller.", "The remaining notes are on the crystal's structure and ground state.", "The gap in r²SCAN+rVV10 is typically 20 to 30% too narrow, by our tests."], "caution": "Some of these results are doubtful; see the notes after them.", "values": {"sites": {"N1": {"Vzz_1e21_V_per_m2": 2.86, "asymmetry": 0.87, "Vzz_axis": "at 89° to the line to its nearest atom, an H", "isotope": "14N", "quadrupole_coupling_size_MHz": 1.41, "highest_NQR_line_MHz": 1.37}, "N2": {"Vzz_1e21_V_per_m2": 3.47, "asymmetry": 0.92, "Vzz_axis": "at 89° to the line to its nearest atom, an H", "isotope": "14N", "quadrupole_coupling_size_MHz": 1.71, "highest_NQR_line_MHz": 1.68}, "H1": {"Vzz_1e21_V_per_m2": 2.61, "asymmetry": 0.06, "isotope": "2H", "quadrupole_coupling_size_MHz": 0.18, "highest_NQR_line_MHz": 0.138}, "H2": {"Vzz_1e21_V_per_m2": 2.02, "asymmetry": 0.16, "isotope": "2H", "quadrupole_coupling_size_MHz": 0.14, "highest_NQR_line_MHz": 0.11}, "H3": {"Vzz_1e21_V_per_m2": 2.67, "asymmetry": 0.1, "isotope": "2H", "quadrupole_coupling_size_MHz": 0.184, "highest_NQR_line_MHz": 0.143}, "H4": {"Vzz_1e21_V_per_m2": 2.35, "asymmetry": 0.07, "isotope": "2H", "quadrupole_coupling_size_MHz": 0.163, "highest_NQR_line_MHz": 0.125}, "H5": {"Vzz_1e21_V_per_m2": 2.63, "asymmetry": 0.08, "isotope": "2H", "quadrupole_coupling_size_MHz": 0.182, "highest_NQR_line_MHz": 0.14}, "H6": {"Vzz_1e21_V_per_m2": 3.56, "asymmetry": 0.11, "isotope": "2H", "quadrupole_coupling_size_MHz": 0.246, "highest_NQR_line_MHz": 0.191}, "H7": {"Vzz_1e21_V_per_m2": 2.65, "asymmetry": 0.08, "isotope": "2H", "quadrupole_coupling_size_MHz": 0.183, "highest_NQR_line_MHz": 0.141}, "H8": {"Vzz_1e21_V_per_m2": 2.69, "asymmetry": 0.09, "isotope": "2H", "quadrupole_coupling_size_MHz": 0.186, "highest_NQR_line_MHz": 0.144}, "H9": {"Vzz_1e21_V_per_m2": 2.73, "asymmetry": 0.07, "isotope": "2H", "quadrupole_coupling_size_MHz": 0.189, "highest_NQR_line_MHz": 0.145}, "H10": {"Vzz_1e21_V_per_m2": 3.16, "asymmetry": 0.12, "isotope": "2H", "quadrupole_coupling_size_MHz": 0.219, "highest_NQR_line_MHz": 0.17}, "H11": {"Vzz_1e21_V_per_m2": 2.06, "asymmetry": 0.05, "isotope": "2H", "quadrupole_coupling_size_MHz": 0.142, "highest_NQR_line_MHz": 0.109}, "H12": {"Vzz_1e21_V_per_m2": 2.64, "asymmetry": 0.07, "isotope": "2H", "quadrupole_coupling_size_MHz": 0.183, "highest_NQR_line_MHz": 0.14}, "H13": {"Vzz_1e21_V_per_m2": 2.06, "asymmetry": 0.17, "isotope": "2H", "quadrupole_coupling_size_MHz": 0.143, "highest_NQR_line_MHz": 0.113}, "H14": {"Vzz_1e21_V_per_m2": 2.72, "asymmetry": 0.09, "isotope": "2H", "quadrupole_coupling_size_MHz": 0.188, "highest_NQR_line_MHz": 0.145}, "H15": {"Vzz_1e21_V_per_m2": 2.69, "asymmetry": 0.08, "isotope": "2H", "quadrupole_coupling_size_MHz": 0.186, "highest_NQR_line_MHz": 0.143}, "H16": {"Vzz_1e21_V_per_m2": 2.7, "asymmetry": 0.08, "isotope": "2H", "quadrupole_coupling_size_MHz": 0.186, "highest_NQR_line_MHz": 0.144}, "H17": {"Vzz_1e21_V_per_m2": 2.53, "asymmetry": 0.08, "isotope": "2H", "quadrupole_coupling_size_MHz": 0.175, "highest_NQR_line_MHz": 0.135}, "H18": {"Vzz_1e21_V_per_m2": 2.33, "asymmetry": 0.04, "isotope": "2H", "quadrupole_coupling_size_MHz": 0.161, "highest_NQR_line_MHz": 0.122}, "Zn": {"Vzz_1e21_V_per_m2": -2.12, "asymmetry": 0.36, "isotope": "67Zn", "quadrupole_coupling_size_MHz": 6.26, "highest_NQR_line_MHz": 1.83}, "C1": {"Vzz_1e21_V_per_m2": 3.61, "asymmetry": 0.41}, "C2": {"Vzz_1e21_V_per_m2": 3.94, "asymmetry": 0.0}, "C3": {"Vzz_1e21_V_per_m2": 3.74, "asymmetry": 0.01}, "C4": {"Vzz_1e21_V_per_m2": 3.37, "asymmetry": 0.44}, "P1": {"Vzz_1e21_V_per_m2": 2.66, "asymmetry": 0.39}, "P2": {"Vzz_1e21_V_per_m2": 2.78, "asymmetry": 0.73}, "O1": {"Vzz_1e21_V_per_m2": 10.5, "asymmetry": 0.87, "isotope": "17O", "quadrupole_coupling_size_MHz": 6.53, "highest_NQR_line_MHz": 1.76}, "O2": {"Vzz_1e21_V_per_m2": 9.3, "asymmetry": 0.34, "isotope": "17O", "quadrupole_coupling_size_MHz": 5.76, "highest_NQR_line_MHz": 1.69}, "O3": {"Vzz_1e21_V_per_m2": 8.26, "asymmetry": 0.41, "isotope": "17O", "quadrupole_coupling_size_MHz": 5.11, "highest_NQR_line_MHz": 1.49}, "O4": {"Vzz_1e21_V_per_m2": 9.17, "asymmetry": 0.28, "isotope": "17O", "quadrupole_coupling_size_MHz": 5.68, "highest_NQR_line_MHz": 1.68}, "O5": {"Vzz_1e21_V_per_m2": -12.5, "asymmetry": 0.84, "isotope": "17O", "quadrupole_coupling_size_MHz": 7.74, "highest_NQR_line_MHz": 2.1}, "O6": {"Vzz_1e21_V_per_m2": 9.23, "asymmetry": 0.3, "isotope": "17O", "quadrupole_coupling_size_MHz": 5.71, "highest_NQR_line_MHz": 1.68}, "O7": {"Vzz_1e21_V_per_m2": 10.6, "asymmetry": 0.91, "isotope": "17O", "quadrupole_coupling_size_MHz": 6.54, "highest_NQR_line_MHz": 1.76}, "O8": {"Vzz_1e21_V_per_m2": 8.84, "asymmetry": 0.47, "isotope": "17O", "quadrupole_coupling_size_MHz": 5.47, "highest_NQR_line_MHz": 1.58}, "O9": {"Vzz_1e21_V_per_m2": 8.58, "asymmetry": 0.31, "isotope": "17O", "quadrupole_coupling_size_MHz": 5.31, "highest_NQR_line_MHz": 1.57}}}, "structure": {"cell": {"a": 8.089, "b": 8.67, "c": 8.737, "alpha": 88.09, "beta": 90.31, "gamma": 90.31}, "sites": [["N", "2i", 0.0309, 0.3049, 0.0979], ["N", "2i", 0.4486, 0.8714, 0.672], ["H", "2i", 0.0343, 0.2811, 0.2148], ["H", "2i", 0.0577, 0.0472, 0.6309], ["H", "2i", 0.0553, 0.4828, 0.8335], ["H", "2i", 0.0759, 0.7417, 0.95], ["H", "2i", 0.1534, 0.5177, 0.1032], ["H", "2i", 0.1246, 0.8324, 0.1912], ["H", "2i", 0.165, 0.1068, 0.0454], ["H", "2i", 0.1696, 0.2562, 0.9006], ["H", "2i", 0.2873, 0.2774, 0.0713], ["H", "2i", 0.2874, 0.7649, 0.1258], ["H", "2i", 0.3222, 0.8622, 0.6449], ["H", "2i", 0.3321, 0.0504, 0.4329], ["H", "2i", 0.3879, 0.6008, 0.9658], ["H", "2i", 0.4004, 0.9119, 0.9021], ["H", "2i", 0.4018, 0.0811, 0.7806], ["H", "2i", 0.4085, 0.0082, 0.1673], ["H", "2i", 0.4624, 0.1667, 0.5458], ["H", "2i", 0.4922, 0.7606, 0.6979], ["Zn", "2i", 0.258, 0.4562, 0.4679], ["C", "2i", 0.0286, 0.4761, 0.08], ["C", "2i", 0.1736, 0.2311, 0.0235], ["C", "2i", 0.4618, 0.9709, 0.8061], ["C", "2i", 0.4604, 0.0725, 0.4659], ["P", "2i", 0.0652, 0.7659, 0.5046], ["P", "2i", 0.4602, 0.4654, 0.7715], ["O", "2i", 0.0102, 0.155, 0.6461], ["O", "2i", 0.0681, 0.3318, 0.4135], ["O", "2i", 0.124, 0.89, 0.6131], ["O", "2i", 0.2109, 0.6725, 0.4505], ["O", "2i", 0.1912, 0.8298, 0.0984], ["O", "2i", 0.3542, 0.3808, 0.6565], ["O", "2i", 0.3382, 0.5717, 0.8628], ["O", "2i", 0.4161, 0.4196, 0.305], ["O", "2i", 0.4555, 0.6478, 0.1174]], "relaxed_in": "r²SCAN+rVV10", "starting_structure": "a measured one from the Crystallography Open Database"}, "ground_state": {"method": "r²SCAN+rVV10", "program": "dft", "energy_above_hull_meV_per_atom": 63, "magnetic_order": "none"}, "notes_on_the_results": {"notes": ["By Löwdin's projections, N1's p orbital along the axis of Vzz holds 1.21 electrons, and the two across it 1.37 each on average; N2's p orbital along the axis of Vzz holds 1.20 electrons, and the two across it 1.38 each on average. These counts move charge from anions to cations, so they compare only between sites with like neighbours, and to about 0.03 electron. In our tests an imbalance of under 0.2 electron followed the gradient poorly.", "Where the asymmetry is near 1, Vzz's sign and axis say little."]}, "run_times": {"this_property": ["r²SCAN+rVV10 single point with electric field gradients (72 atoms, 72 k-points): 35 s on 16 vCPUs (AMD EPYC).", "r²SCAN+rVV10 single point (72 atoms, 72 k-points): 53 s on 16 vCPUs (AMD EPYC).", "Together these used 23 vCPU-minutes."]}}